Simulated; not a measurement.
{"formula": "TlAlSe2", "space_group": "I4/mcm", "property": "Seebeck coefficient against doping and temperature", "of": {"carriers": "electrons"}, "method": {"name": "Boltzmann equation at a constant relaxation time, on r²SCAN's bands with spin–orbit coupling and without rVV10", "program": "The DFT code and BoltzTraP2 26.3.1", "known_error": "In our tests on 18 doped crystals with gaps under 1 eV in r²SCAN, it missed 76 measured coefficients by 24 μV/K in the median, and nine in ten by under 100."}, "notes": ["BoltzTraP2 interpolated the bands from 127 k-points that symmetry leaves distinct, and misses further points near the edges by about 1 meV.", "Each mass is that of one parabolic band with as many electrons and the same conductivity or Seebeck coefficient. Those are of the electrons alone, and count the undoped crystal's own among them.", "The values without an axis are for grains of all orientations side by side.", "While one sign of carrier conducts, the coefficient depends on how the relaxation time changes with energy, and not on its length. The second set of values has scattering in proportion to the density of states, which in doped crystals missed measurements by more, nearly always falling short, and sometimes had the wrong sign.", "Doping only moves the Fermi level in the static crystal's bands, which is crude at 10²¹ per cm³. Phonon drag and polarons are left out, and whether the crystal can be so doped or so heated isn't calculated.", "The remaining notes are on the crystal's structure and ground state.", "The measured crystal that matches it was made under high pressure, and may be only metastable at normal pressure.", "Without spin–orbit coupling, a narrow gap in r²SCAN+rVV10 of a compound of Sb, Te, Hg or Tl can be too wide as well as too narrow.", "With spin–orbit coupling a gap in r²SCAN+rVV10 is usually too narrow, so it needn't be nearer the real one than the gap without."], "caution": "Some of these results are doubtful; see the notes after them.", "values": {"net_doping_per_cm3": [1e+18, 1e+19, 1e+20, 1e+21], "seebeck_coefficient_microvolt_per_K": {"300 K": [-350, -166, -53, null], "600 K": [-442, -255, -105, null], "900 K": [-266, -308, -149, null]}, "seebeck_coefficient_with_scattering_by_density_of_states_microvolt_per_K": {"300 K": [-297, -122, -24, null], "600 K": [-386, -197, -55, null], "900 K": [-355, -246, -87, null]}, "seebeck_coefficient_by_axis_microvolt_per_K": {"a": {"300 K": [-345, -162, -48, null], "600 K": [-427, -246, -96, null], "900 K": [-93, -289, -139, null]}, "c": {"300 K": [-353, -170, -57, null], "600 K": [-452, -262, -110, null], "900 K": [-439, -322, -155, null]}}, "conductivity_over_relaxation_time_1e18_per_ohm_m_s": {"300 K": [0.093, 0.91, 8.3, null], "600 K": [0.089, 0.87, 8.2, null], "900 K": [0.18, 0.86, 8.0, null]}, "conductivity_over_relaxation_time_by_axis_1e18_per_ohm_m_s": {"a": {"300 K": [0.063, 0.61, 4.9, null], "600 K": [0.058, 0.56, 4.8, null], "900 K": [0.14, 0.53, 4.6, null]}, "c": {"300 K": [0.15, 1.5, 15, null], "600 K": [0.15, 1.5, 15, null], "900 K": [0.28, 1.5, 15, null]}}, "undoped_seebeck_coefficient_microvolt_per_K": {"600 K": -166, "900 K": -135}, "undoped_seebeck_coefficient_with_scattering_by_density_of_states_microvolt_per_K": {"600 K": -499, "900 K": -347}, "undoped_seebeck_coefficient_by_axis_microvolt_per_K": {"a": {"600 K": 115, "900 K": 88}, "c": {"600 K": -589, "900 K": -437}}, "undoped_conductivity_over_relaxation_time_1e18_per_ohm_m_s": {"600 K": 0.011, "900 K": 0.15}, "undoped_conductivity_over_relaxation_time_by_axis_1e18_per_ohm_m_s": {"a": {"600 K": 0.01, "900 K": 0.13}, "c": {"600 K": 0.013, "900 K": 0.19}}, "undoped_carriers_of_each_sign_per_cm3": {"600 K": 8.3e+16, "900 K": 1.2e+18}, "fermi_level_above_the_conduction_band_bottom_eV": {"300 K": [-0.04, 0.04, 0.22, null], "600 K": [-0.14, -0.01, 0.2, null], "900 K": [-0.21, -0.07, 0.18, null]}, "conductivity_mass_in_electron_masses": {"300 K": [0.3, 0.31, 0.34, null], "600 K": [0.32, 0.32, 0.34, null], "900 K": [0.33, 0.33, 0.35, null]}, "seebeck_mass_in_electron_masses": {"300 K": [0.33, 0.33, 0.39, null], "600 K": [0.35, 0.35, 0.41, null], "900 K": [0.38, 0.39, 0.43, null]}, "highest_power_factor_over_relaxation_time_1e10_W_per_m_K2_s": {"300 K": 2.8, "600 K": 10, "900 K": 21}, "doping_at_that_power_factor_per_cm3": {"300 K": 4e+20, "600 K": 4e+20, "900 K": 3e+20}, "seebeck_coefficient_at_that_power_factor_microvolt_per_K": {"300 K": -31, "600 K": -60, "900 K": -90}, "with_a_coefficient_of_at_least_100_microvolt_per_K": {"highest_power_factor_over_relaxation_time_1e10_W_per_m_K2_s": {"300 K": 2.6, "600 K": 9.0, "900 K": 20}, "doping_at_that_power_factor_per_cm3": {"300 K": 2e+19, "600 K": 1e+20, "900 K": 3e+20}, "seebeck_coefficient_at_that_power_factor_microvolt_per_K": {"300 K": -121, "600 K": -101, "900 K": -101}}, "gap_of_these_bands_eV": 0.63}, "structure": {"cell": {"a": 8.073, "c": 6.348}, "sites": [["Tl", "4a", 0, 0, 0.25], ["Al", "4b", 0, 0.5, 0.25], ["Se", "8h", 0.1593, 0.6593, 0]], "relaxed_in": "r²SCAN+rVV10", "starting_structure": "a calculated one from the Materials Project"}, "ground_state": {"method": "r²SCAN+rVV10", "program": "dft", "energy_above_hull_meV_per_atom": 0, "magnetic_order": "none"}, "notes_on_the_results": {"notes": ["The undoped crystal's own electrons and holes change the coefficient by 10 μV/K or more up to 10¹⁸ per cm³ at 900 K, and the second set's often at heavier doping and lower temperature too. Those values hang on the gap, and on giving electrons and holes the same relaxation time. r²SCAN usually makes a gap too narrow. HSE06 gives these bands a gap of 0.79 eV.", "The bands have a gap of 0.63 eV, against a gap of 0.84 eV without spin–orbit coupling.", "Within 0.3 eV of their bottom, the conduction bands have minima at the zone-boundary point k = (1, 0, 0) (one valley). Here k is in the reciprocal axes of the conventional cell. Valleys with a barrier of under 15 meV between them count as one.", "The undoped values hang on the gap, and the coefficient above all on the assumption that electrons and holes have the same relaxation time. At 600 K they hold only for a perfect crystal, since a real one's defects can outnumber so few carriers. At 300 K the gap is too wide for the sums to give them.", "A null Seebeck coefficient at one doping is where the Fermi level would lie over 0.5 eV beyond the gap, which wasn't calculated.", "The highest power factor is sought among the dopings of 10¹⁷ to 10²¹ per cm³ that give the coefficient the carriers' own sign, and leave the Fermi level within 0.5 eV of the gap. At 300, 600 and 900 K its coefficient is under 100 μV/K in size, so the carriers' own conduction of heat would leave a poor thermoelectric."]}, "run_times": {"this_property": ["r²SCAN single point, 2 runs (8 atoms): 7 s (45 k-points) and 10 s (192 k-points) on 4 vCPUs (AMD EPYC).", "r²SCAN single point with band energies, 3 runs (8 atoms, 5×5×5 k-mesh): from 7 s (bands at 17 k-points) to 18 s (bands at 96 k-points) on 4 vCPUs (AMD EPYC), summing to 33 s.", "r²SCAN+SOC single point with band energies, 3 runs (8 atoms, 96 k-points): from 8 s (bands at 27 k-points) to 15 s (bands at 62 k-points) on 16 vCPUs, summing to 36 s.", "BoltzTraP2, band interpolation and Boltzmann transport (8 atoms, 5 bands, 127 irreducible k-points): 4 s on 4 vCPUs (AMD EPYC).", "BoltzTraP2, band interpolation and search for valleys (8 atoms, 5 bands, 127 irreducible k-points): 2 s on 4 vCPUs (AMD EPYC).", "Together these used 13 vCPU-minutes."]}}